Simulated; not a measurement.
{"series": "Mg on Al in AlSb", "what_changes": "the dopant's concentration, and with it the shape of its ordered array", "about": "These values are gathered from the members' own records, and the series may have further members that aren't given here. A pair of members is compared in the methods that have both. The methods disagree on it if two put it in opposite orders, each by more than any stated margin, and it's otherwise too close to tell if one is within that margin. Signs are counted likewise. A percentage is null where the mean size is within the margin. Agreement between methods doesn't show that they're right.", "quantities": [{"quantity": "free electrons for each dopant, with holes negative", "methods_and_checks": ["Plane-wave PAW calculations in VASP 6.6.1 (our patched build) of ordered supercells with the undoped lattice, on r²SCAN's structures (with rVV10 in a layered host), with no spin–orbit coupling. Our own script unfolds their bands onto the host's."], "members": [{"member": "1.56% of the Al sites (2.7×10²⁰ cm⁻³)", "r²SCAN": -1.0, "TASK": -1.0, "LAK": -1.0}, {"member": "3.12% of the Al sites (5.4×10²⁰ cm⁻³)", "HSE06": -1.0, "r²SCAN": -1.0, "TASK": -1.0, "LAK": -1.0}, {"member": "6.25% of the Al sites (1.1×10²¹ cm⁻³)", "HSE06": -1.0, "r²SCAN": -1.0, "TASK": -1.0, "LAK": -1.0}], "agreement": {"margin": 0.15, "all methods": {"on_each_member's_sign": {"agree": 3, "disagree": 0}, "on_each_pair's_order": {"agree": 0, "disagree": 0, "too_close_to_tell": 3}}, "TASK against r²SCAN": {"on_each_member's_sign": {"agree": 3, "disagree": 0}, "on_each_pair's_order": {"agree": 0, "disagree": 0, "too_close_to_tell": 3}, "mean_difference": 0.0, "mean_absolute_difference_as_percent_of_the_mean_size": 0.0, "mean_absolute_difference_in_changes_between_members_as_percent_of_their_mean_size": null}, "LAK against r²SCAN": {"on_each_member's_sign": {"agree": 3, "disagree": 0}, "on_each_pair's_order": {"agree": 0, "disagree": 0, "too_close_to_tell": 3}, "mean_difference": 0.0, "mean_absolute_difference_as_percent_of_the_mean_size": 0.0, "mean_absolute_difference_in_changes_between_members_as_percent_of_their_mean_size": null}, "HSE06 against r²SCAN": {"on_each_member's_sign": {"agree": 2, "disagree": 0}, "on_each_pair's_order": {"agree": 0, "disagree": 0, "too_close_to_tell": 1}, "mean_difference": 0.0, "mean_absolute_difference_as_percent_of_the_mean_size": 0.0, "mean_absolute_difference_in_changes_between_members_as_percent_of_their_mean_size": null}}}, {"quantity": "the change in the gap between the host's band edges, at the undoped lattice, in eV", "methods_and_checks": ["Plane-wave PAW calculations in VASP 6.6.1 (our patched build) of ordered supercells with the undoped lattice, on r²SCAN's structures (with rVV10 in a layered host), with no spin–orbit coupling. Our own script unfolds their bands onto the host's. None of these functionals has the carriers' dynamical screening, which narrows a real doped crystal's gap, and only the hybrid has part of their exchange. The gap's narrowing by carriers missed our check: for Si in β-Ga₂O₃ and Zn in GaAs, HSE06 gave only about 12% of that inferred from measurements, and the meta-GGAs about 5%. For 11 isovalent dopants in tetrahedral hosts and In₂O₃, HSE06's change of gap, with the lattice free, always had the measured sign, and a median error of 0.02 eV, or 18% (15 to 34% in the meta-GGAs). It missed our check on the differences between one host's dopants. The array's shape matters. For 147 dopants in two shapes of cell, scaled to one concentration, r²SCAN's change of gap differed by a median of 0.012 eV (28% of it), and for one in ten by over 0.04 eV, or more than its own size. The edges are the host's own, at Γ and at 0.88 of the way from Γ to X, and each is the mean of any states that the dopant splits, at one k-point of the cell. Its own states, a split-off one or another valley may lie further into the gap."], "members": [{"member": "1.56% of the Al sites (2.7×10²⁰ cm⁻³)", "r²SCAN": -0.022, "TASK": -0.024, "LAK": -0.026}, {"member": "3.12% of the Al sites (5.4×10²⁰ cm⁻³)", "HSE06": -0.04, "r²SCAN": -0.021, "TASK": -0.022, "LAK": -0.027}, {"member": "6.25% of the Al sites (1.1×10²¹ cm⁻³)", "HSE06": -0.036, "r²SCAN": -0.014, "TASK": -0.016, "LAK": -0.022}], "agreement": {"margin": 0.01, "all methods": {"on_each_member's_sign": {"agree": 3, "disagree": 0}, "on_each_pair's_order": {"agree": 0, "disagree": 0, "too_close_to_tell": 3}}, "TASK against r²SCAN": {"on_each_member's_sign": {"agree": 3, "disagree": 0}, "on_each_pair's_order": {"agree": 0, "disagree": 0, "too_close_to_tell": 3}, "mean_difference": -0.00167, "mean_absolute_difference_as_percent_of_the_mean_size": 8.8, "mean_absolute_difference_in_changes_between_members_as_percent_of_their_mean_size": null}, "LAK against r²SCAN": {"on_each_member's_sign": {"agree": 3, "disagree": 0}, "on_each_pair's_order": {"agree": 0, "disagree": 0, "too_close_to_tell": 3}, "mean_difference": -0.006, "mean_absolute_difference_as_percent_of_the_mean_size": 31.6, "mean_absolute_difference_in_changes_between_members_as_percent_of_their_mean_size": null}, "HSE06 against r²SCAN": {"on_each_member's_sign": {"agree": 2, "disagree": 0}, "on_each_pair's_order": {"agree": 0, "disagree": 0, "too_close_to_tell": 1}, "mean_difference": -0.0205, "mean_absolute_difference_as_percent_of_the_mean_size": 117.1, "mean_absolute_difference_in_changes_between_members_as_percent_of_their_mean_size": null}}}, {"quantity": "the change in the gap once the lattice is free, in eV", "methods_and_checks": ["Plane-wave PAW calculations in VASP 6.6.1 (our patched build) of ordered supercells with the undoped lattice, on r²SCAN's structures (with rVV10 in a layered host), with no spin–orbit coupling. Our own script unfolds their bands onto the host's. None of these functionals has the carriers' dynamical screening, which narrows a real doped crystal's gap, and only the hybrid has part of their exchange. The gap's narrowing by carriers missed our check: for Si in β-Ga₂O₃ and Zn in GaAs, HSE06 gave only about 12% of that inferred from measurements, and the meta-GGAs about 5%. For 11 isovalent dopants in tetrahedral hosts and In₂O₃, HSE06's change of gap, with the lattice free, always had the measured sign, and a median error of 0.02 eV, or 18% (15 to 34% in the meta-GGAs). It missed our check on the differences between one host's dopants. The array's shape matters. For 147 dopants in two shapes of cell, scaled to one concentration, r²SCAN's change of gap differed by a median of 0.012 eV (28% of it), and for one in ten by over 0.04 eV, or more than its own size. The edges are the host's own, at Γ and at 0.88 of the way from Γ to X, and each is the mean of any states that the dopant splits, at one k-point of the cell. Its own states, a split-off one or another valley may lie further into the gap. To that is added the undoped host's change of gap, in r²SCAN, under the strain that would free the doped cell."], "members": [{"member": "1.56% of the Al sites (2.7×10²⁰ cm⁻³)", "r²SCAN": -0.019, "TASK": -0.021, "LAK": -0.023}, {"member": "3.12% of the Al sites (5.4×10²⁰ cm⁻³)", "HSE06": -0.035, "r²SCAN": -0.015, "TASK": -0.017, "LAK": -0.022}, {"member": "6.25% of the Al sites (1.1×10²¹ cm⁻³)", "HSE06": -0.026, "r²SCAN": -0.003, "TASK": -0.006, "LAK": -0.011}], "agreement": {"margin": 0.01, "all methods": {"on_each_member's_sign": {"agree": 2, "disagree": 0, "too_close_to_tell": 1}, "on_each_pair's_order": {"agree": 1, "disagree": 0, "too_close_to_tell": 2}}, "TASK against r²SCAN": {"on_each_member's_sign": {"agree": 2, "disagree": 0, "too_close_to_tell": 1}, "on_each_pair's_order": {"agree": 2, "disagree": 0, "too_close_to_tell": 1}, "mean_difference": -0.00233, "mean_absolute_difference_as_percent_of_the_mean_size": 18.9, "mean_absolute_difference_in_changes_between_members_as_percent_of_their_mean_size": 6.2}, "LAK against r²SCAN": {"on_each_member's_sign": {"agree": 2, "disagree": 0, "too_close_to_tell": 1}, "on_each_pair's_order": {"agree": 2, "disagree": 0, "too_close_to_tell": 1}, "mean_difference": -0.00633, "mean_absolute_difference_as_percent_of_the_mean_size": 51.4, "mean_absolute_difference_in_changes_between_members_as_percent_of_their_mean_size": 25.0}, "HSE06 against r²SCAN": {"on_each_member's_sign": {"agree": 1, "disagree": 0, "too_close_to_tell": 1}, "on_each_pair's_order": {"agree": 0, "disagree": 0, "too_close_to_tell": 1}, "mean_difference": -0.0215, "mean_absolute_difference_as_percent_of_the_mean_size": null, "mean_absolute_difference_in_changes_between_members_as_percent_of_their_mean_size": 25.0}}}, {"quantity": "the Fermi level's depth into the valence band, in eV", "methods_and_checks": ["Plane-wave PAW calculations in VASP 6.6.1 (our patched build) of ordered supercells with the undoped lattice, on r²SCAN's structures (with rVV10 in a layered host), with no spin–orbit coupling. Our own script unfolds their bands onto the host's. The rise of the absorption edge, or of the Fermi level over the valence edge, missed our check: for 10 donors in oxides and GaN, HSE06's was always above the measured one, by a median of 0.24 eV, or 82%, and the meta-GGAs' by 0.23 to 0.29 eV. It had the right order in 39 of the 41 pairs of one lab's samples that differ by over 0.05 eV. Between two shapes of cell, for 120 donors and acceptors in r²SCAN, the dopant's effect on the Fermi level differed by a median of 0.006 eV (2% of its depth), and for one in ten by over 0.04 eV (9%). Its effect on the mass differed by under 4% of the mass for nine in ten."], "members": [{"member": "1.56% of the Al sites (2.7×10²⁰ cm⁻³)", "r²SCAN": 0.105, "TASK": 0.108, "LAK": 0.108}, {"member": "3.12% of the Al sites (5.4×10²⁰ cm⁻³)", "HSE06": 0.166, "r²SCAN": 0.16, "TASK": 0.166, "LAK": 0.165}, {"member": "6.25% of the Al sites (1.1×10²¹ cm⁻³)", "HSE06": 0.248, "r²SCAN": 0.239, "TASK": 0.247, "LAK": 0.246}], "agreement": {"margin": 0.03, "all methods": {"on_each_member's_sign": {"agree": 3, "disagree": 0}, "on_each_pair's_order": {"agree": 3, "disagree": 0}}, "TASK against r²SCAN": {"on_each_member's_sign": {"agree": 3, "disagree": 0}, "on_each_pair's_order": {"agree": 3, "disagree": 0}, "mean_difference": 0.00567, "mean_absolute_difference_as_percent_of_the_mean_size": 3.4, "mean_absolute_difference_in_changes_between_members_as_percent_of_their_mean_size": 3.7}, "LAK against r²SCAN": {"on_each_member's_sign": {"agree": 3, "disagree": 0}, "on_each_pair's_order": {"agree": 3, "disagree": 0}, "mean_difference": 0.005, "mean_absolute_difference_as_percent_of_the_mean_size": 3.0, "mean_absolute_difference_in_changes_between_members_as_percent_of_their_mean_size": 3.0}, "HSE06 against r²SCAN": {"on_each_member's_sign": {"agree": 2, "disagree": 0}, "on_each_pair's_order": {"agree": 1, "disagree": 0}, "mean_difference": 0.0075, "mean_absolute_difference_as_percent_of_the_mean_size": 3.8, "mean_absolute_difference_in_changes_between_members_as_percent_of_their_mean_size": 3.8}}}, {"quantity": "the holes' optical mass, in free electron masses", "methods_and_checks": ["Plane-wave PAW calculations in VASP 6.6.1 (our patched build) of ordered supercells with the undoped lattice, on r²SCAN's structures (with rVV10 in a layered host), with no spin–orbit coupling. Our own script unfolds their bands onto the host's. The masses missed our check against measured plasma energies: for 10 pairs of host and dopant, HSE06's median error was 32%, and the meta-GGAs' 19 to 34%. In HSE06, Mo in In₂O₃ got no mass, and counts as a miss. P in Ge was within 1%, Sn in In₂O₃ about 10% too light, C in GaAs 45% too heavy, and Nb in SrTiO₃ 65% too light. Two labs' masses for Al in ZnO themselves differ by a factor of 1.8. Between two shapes of cell, for 120 donors and acceptors in r²SCAN, the dopant's effect on the Fermi level differed by a median of 0.006 eV (2% of its depth), and for one in ten by over 0.04 eV (9%). Its effect on the mass differed by under 4% of the mass for nine in ten."], "members": [{"member": "1.56% of the Al sites (2.7×10²⁰ cm⁻³)", "r²SCAN": 0.411, "TASK": 0.408, "LAK": 0.42}, {"member": "3.12% of the Al sites (5.4×10²⁰ cm⁻³)", "HSE06": 0.416, "r²SCAN": 0.425, "TASK": 0.419, "LAK": 0.429}, {"member": "6.25% of the Al sites (1.1×10²¹ cm⁻³)", "HSE06": 0.451, "r²SCAN": 0.464, "TASK": 0.46, "LAK": 0.468}], "agreement": {"margin": 0.04, "all methods": {"on_each_member's_sign": {"agree": 3, "disagree": 0}, "on_each_pair's_order": {"agree": 1, "disagree": 0, "too_close_to_tell": 2}}, "TASK against r²SCAN": {"on_each_member's_sign": {"agree": 3, "disagree": 0}, "on_each_pair's_order": {"agree": 1, "disagree": 0, "too_close_to_tell": 2}, "mean_difference": -0.00433, "mean_absolute_difference_as_percent_of_the_mean_size": 1.0, "mean_absolute_difference_in_changes_between_members_as_percent_of_their_mean_size": null}, "LAK against r²SCAN": {"on_each_member's_sign": {"agree": 3, "disagree": 0}, "on_each_pair's_order": {"agree": 1, "disagree": 0, "too_close_to_tell": 2}, "mean_difference": 0.00567, "mean_absolute_difference_as_percent_of_the_mean_size": 1.3, "mean_absolute_difference_in_changes_between_members_as_percent_of_their_mean_size": null}, "HSE06 against r²SCAN": {"on_each_member's_sign": {"agree": 2, "disagree": 0}, "on_each_pair's_order": {"agree": 0, "disagree": 0, "too_close_to_tell": 1}, "mean_difference": -0.011, "mean_absolute_difference_as_percent_of_the_mean_size": 2.5, "mean_absolute_difference_in_changes_between_members_as_percent_of_their_mean_size": null}}}, {"quantity": "the holes' optical mass over that of the undoped host's rigid bands with as many, less one, in %", "methods_and_checks": ["Plane-wave PAW calculations in VASP 6.6.1 (our patched build) of ordered supercells with the undoped lattice, on r²SCAN's structures (with rVV10 in a layered host), with no spin–orbit coupling. Our own script unfolds their bands onto the host's. Between two shapes of cell, for 120 donors and acceptors in r²SCAN, the dopant's effect on the Fermi level differed by a median of 0.006 eV (2% of its depth), and for one in ten by over 0.04 eV (9%). Its effect on the mass differed by under 4% of the mass for nine in ten."], "members": [{"member": "1.56% of the Al sites (2.7×10²⁰ cm⁻³)", "r²SCAN": 5.0, "TASK": 6.0, "LAK": 6.0}, {"member": "3.12% of the Al sites (5.4×10²⁰ cm⁻³)", "HSE06": 3.0, "r²SCAN": 4.0, "TASK": 4.0, "LAK": 4.0}, {"member": "6.25% of the Al sites (1.1×10²¹ cm⁻³)", "HSE06": 5.0, "r²SCAN": 6.0, "TASK": 7.0, "LAK": 6.0}], "agreement": {"margin": 8.0, "all methods": {"on_each_member's_sign": {"agree": 0, "disagree": 0, "too_close_to_tell": 3}, "on_each_pair's_order": {"agree": 0, "disagree": 0, "too_close_to_tell": 3}}, "TASK against r²SCAN": {"on_each_member's_sign": {"agree": 0, "disagree": 0, "too_close_to_tell": 3}, "on_each_pair's_order": {"agree": 0, "disagree": 0, "too_close_to_tell": 3}, "mean_difference": 0.667, "mean_absolute_difference_as_percent_of_the_mean_size": null, "mean_absolute_difference_in_changes_between_members_as_percent_of_their_mean_size": null}, "LAK against r²SCAN": {"on_each_member's_sign": {"agree": 0, "disagree": 0, "too_close_to_tell": 3}, "on_each_pair's_order": {"agree": 0, "disagree": 0, "too_close_to_tell": 3}, "mean_difference": 0.333, "mean_absolute_difference_as_percent_of_the_mean_size": null, "mean_absolute_difference_in_changes_between_members_as_percent_of_their_mean_size": null}, "HSE06 against r²SCAN": {"on_each_member's_sign": {"agree": 0, "disagree": 0, "too_close_to_tell": 2}, "on_each_pair's_order": {"agree": 0, "disagree": 0, "too_close_to_tell": 1}, "mean_difference": -1.0, "mean_absolute_difference_as_percent_of_the_mean_size": null, "mean_absolute_difference_in_changes_between_members_as_percent_of_their_mean_size": null}}}, {"quantity": "the lattice's mean linear strain over the dopants' density, in Å³", "methods_and_checks": ["r²SCAN in VASP 6.6.1 (our patched build): the stress of an ordered supercell, relaxed at the undoped lattice, over the host's stiffness. Against measured lattices, for 17 dopants in Si, Ge, diamond, GaAs, GaSb and two oxides, the median error in the strain over the dopants' density was 0.25 Å³, or 9%, with every sign right, which passed our check. In those oxides, Nb's in SrTiO₃ was 1% too large, and Sn's in In₂O₃ 37% too small. It has no layered host."], "members": [{"member": "1.56% of the Al sites (2.7×10²⁰ cm⁻³)", "r²SCAN": 2.35}, {"member": "3.12% of the Al sites (5.4×10²⁰ cm⁻³)", "r²SCAN": 2.34}, {"member": "6.25% of the Al sites (1.1×10²¹ cm⁻³)", "r²SCAN": 2.31}]}]}